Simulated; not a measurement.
{"formula": "K3Dy2YO6", "space_group": "C2/m", "property": "electric field gradients and quadrupole couplings", "method": {"name": "r²SCAN", "program": "our DFT code", "known_error": "In our tests on 74 crystals, 83 quadrupole couplings of various elements lay typically 10% from the measured ones, and within 25% four times in five, though small ones can be far off."}, "notes": ["The gradients are for atoms at rest. Vzz is the tensor's principal value of largest size. A coupling is the size of eQVzz/h, for the isotope's tabulated quadrupole moment Q (Stone, IAEA, INDC(NDS)-0833, 2021). A site's number counts its element's sites in the structure's order.", "Any hyperfine field from the 4f moments of Dy is left out.", "The remaining notes are on the crystal's structure and ground state.", "Dy is calculated as trivalent, with its 4f electrons held in the core, so their moment and levels are left out. Its PAW file is pslibrary's, regenerated with an added f projector that was set by agreement with VASP.", "The gap in r²SCAN is usually too narrow, but the 4f levels that are left out, above all Pr's and Tb's, can really lie inside a wide gap, and make the real one narrower still."], "values": {"sites": {"K1": {"Vzz_1e21_V_per_m2": -4.06, "asymmetry": 0.0, "Vzz_axis": "at 46° to its shortest bond (to O)", "isotope": "39K", "quadrupole_coupling_size_MHz": 5.91, "highest_NQR_line_MHz": 2.96}, "K2": {"Vzz_1e21_V_per_m2": -4.06, "asymmetry": 0.0, "Vzz_axis": "at 46° to its shortest bond (to O)", "isotope": "39K", "quadrupole_coupling_size_MHz": 5.91, "highest_NQR_line_MHz": 2.96}, "Dy": {"Vzz_1e21_V_per_m2": null}, "Y": {"Vzz_1e21_V_per_m2": 8.32, "asymmetry": 0.0}, "O1": {"Vzz_1e21_V_per_m2": 0.33, "asymmetry": 0.26, "isotope": "17O", "quadrupole_coupling_size_MHz": 0.207, "highest_NQR_line_MHz": 0.061}, "O2": {"Vzz_1e21_V_per_m2": 0.33, "asymmetry": 0.26, "isotope": "17O", "quadrupole_coupling_size_MHz": 0.206, "highest_NQR_line_MHz": 0.061}}}, "structure": {"cell": {"a": 5.982, "b": 10.362, "c": 6.507, "beta": 107.85}, "sites": [["K", "2a", 0, 0, 0], ["K", "4g", 0, 0.3332, 0], ["Dy", "4h", 0, 0.1667, 0.5], ["Y", "2d", 0, 0.5, 0.5], ["O", "4i", 0.2286, 0, 0.6863], ["O", "8j", 0.2288, 0.3332, 0.6862]], "relaxed_in": "r²SCAN", "starting_structure": "a calculated one from the Alexandria database"}, "ground_state": {"method": "r²SCAN", "program": "our DFT code", "energy_above_hull_meV_per_atom": 0, "magnetic_order_without_4f_moments": "none"}, "notes_on_the_results": {"notes": ["In 10²¹ V/m², Vzz comes out as +17.5 (asymmetry 0.00) at Dy. That isn't given as a value, since the 4f electrons are frozen as a round shell, which leaves out their own gradient."]}, "run_times": {"this_property": ["Our DFT code, r²SCAN single point with electric field gradients (12 atoms, 200 k-points): 17 s on 4 vCPUs (Intel Xeon)."]}}